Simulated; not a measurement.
{"subject": "Diffusion of one Co adatom on one layer of pseudomorphic Ta on Mo(110)", "series": ["Adatoms on one layer of pseudomorphic Ta on Mo(110), in which the adatom changes", "Co adatoms on Mo(110), with a pseudomorphic cap beneath them, in which the cap changes"], "substrate": "The cell has Mo₄₈Ta₁₆ and one adatom, in 10.89 × 10.89 Å at 109°, and is 22.2 Å high. It was cut from the bcc crystal (a = 3.143 Å in r²SCAN+rVV10), with close-packed rows along x, and its lowest 32 atoms are held. The added element's arrangement is a chosen model, begun on the sites that continue the metal's own stacking, and wasn't compared with others, such as mixed, clustered or misfitted ones. The clean slab was relaxed in each semilocal method, also from one random shake, which found nothing lower by over 0.02 eV. No other reconstruction was tried, whatever the real face does.", "method": {"r²SCAN+rVV10": "Plane-wave PAW in the DFT code, with a cutoff of 510 eV (the middle of a smooth one), 3 × 3 k-points centred on Γ, Gaussian smearing of 0.15 eV extrapolated to zero, and a dipole correction. Spin is collinear, with a free moment. Each site and saddle is converged to 0.03 eV/Å on DFT's own forces, and each saddle's DFT curvature along its path is negative or nearly zero, unless a doubt says otherwise. Forces had an SCF tolerance of 1e-6 eV an atom, which is looser than the default. Each energy had the default, and the program's search for lower electronic states.", "PBEsol": "Converged in the same way at its own lattice constant (-0.4%), with a cutoff of 420 eV. Its points began at r²SCAN+rVV10's, and it had no search of its own for other sites or paths.", "RPBE": "Converged in the same way at its own lattice constant (+1.0%), with a cutoff of 420 eV. Its points began at r²SCAN+rVV10's, and it had no search of its own for other sites or paths.", "search": "The learned potential PET-OMat-S v1.0.0, corrected to this case's 12 r²SCAN+rVV10 points, proposed the structures. From 6 unlike places it found 1 site and traced 2 paths between sites, and 2 exchanges with one surface atom, of which DFT followed the lowest if it came within about 0.6 eV of the hops. Every energy here is DFT's, but which sites a saddle joins, and the stability of each point in other directions, rest on that corrected potential. An exchange that DFT didn't follow can still end far below the adatom's lowest site.", "left_out": "The energies have no zero-point or thermal part, and no spin–orbit coupling. The cell is neutral, and the surface has no defects but those named."}, "known_errors": ["No measurement on a strained, capped, alloyed or partly covered metal was compared. Against 87 measured barriers on flat faces, mostly of metals, r²SCAN+rVV10's median error is 26% (0.08 eV), more often too high than too low, which misses our mark of 20%. Between cases that share an adatom or a substrate and differ by over 0.1 eV, it has the right order in 169 of 186 pairs, with a mean error of 47% of the mean difference. The measurements have errors too, and those of different laboratories sometimes differ severalfold. On the 67 that all three have, the median errors are 25% in r²SCAN+rVV10, 26% in PBEsol and 19% in RPBE.", "Against 26 measured adsorption energies of metal atoms, nearly all on metals, r²SCAN+rVV10's median error is 26% (0.53 eV; always guessing the measured median gives 15%), and it binds too strongly in 21. That misses our mark of 10%.", "A harder search from other starts, begun on another potential, was made for 24 random cases of this sort. It changed none of 31 barriers by over 0.03 eV, and 2 more had a value in only one of the searches. Rearranged structures are only met by chance, and it met one over 0.1 eV below the usual search's lowest in 1 of those cases. In one its lowest site was 1.6 eV (20%) higher.", "In 15 random cases on flat metals, two more layers with a finer k-mesh and more vacuum changed barriers by a mean of 0.01 eV (2% of their mean size) and at most 0.03 eV, and adsorption energies by a mean of 0.04 eV (1% or less of their mean size) and at most 0.14 eV. In 1 case the larger cell gave no barrier. In one more the two cells' lowest sites were unlike structures, 2.8 eV apart.", "In 11 random cases on flat metals, a wider cell changed barriers by a mean of 0.01 eV (3% of their mean size) and at most 0.07 eV, and adsorption energies by a mean of 0.04 eV (1% of their mean size) and at most 0.11 eV. In one more the two cells' lowest sites were unlike structures, 1.1 eV apart."], "meanings": "An adsorption energy is from the clean slab and the free atom, and is negative where the atom binds. A barrier for hopping is the highest saddle on the lowest route that was found from the adatom's lowest site to a copy of it, less that site's energy. A structure counts as rearranged, and not as a site, if an atom of the slab has left its place, or if the adatom lies over 2 Å below where it would touch the slab from above (by covalent radii).", "energies_eV": {"barrier for hopping, in the easiest direction": {"r²SCAN+rVV10": 0.412, "PBEsol": 0.619, "RPBE": 0.509}, "adsorption energy": {"r²SCAN+rVV10": -4.49, "PBEsol": -5.453, "RPBE": -4.197}}, "agreement_between_methods": ["The barrier for hopping spans 0.207 eV among these 3 methods, or 40% of their mean size.", "The adsorption energy spans 1.256 eV among these 3 methods, or 27% of their mean size.", "They agree on the sign of each energy that more than one of them gives."], "rates_per_second": {"about": "At 25, 100, 250 and 400 °C, for crossing one copy of that saddle from the site that its barrier counts from, by transition-state theory with no tunnelling or recrossing. Every method takes r²SCAN+rVV10's prefactors, which treat the adatom alone, on a held slab, as a quantum harmonic oscillator. The prefactors haven't been checked against measurements, and an error of 0.1 eV in a barrier changes a rate 49-fold at 25 °C and 5.6-fold at 400 °C.", "hopping, in the easiest direction": {"prefactor": "2.2e12, 2.2e12, 2.2e12, 2.2e12 (from vibrations of 1.8, 4.4 and 5.6 THz at the site, and 3.6 and 5.6 THz across the saddle)", "r²SCAN+rVV10": "2.4e5, 6.0e6, 2.4e8, 1.8e9", "PBEsol": "7.6e1, 9.6e3, 2.4e6, 5.1e7", "RPBE": "5.5e3, 2.9e5, 2.7e7, 3.4e8", "fastest_over_slowest": "3.2e3, 6.2e2, 99, 35"}}, "routes_in_r²SCAN+rVV10": {"barrier for hopping, in the easiest direction": "Routes of this height span the whole plane. On the corrected potential one of them has 1 move, of 2.7 Å, and advances by (-0.9, 2.6) Å."}, "sites_and_saddles_in_r²SCAN+rVV10": {"lowest site": {"place": "a long bridge (the lattice's own site)", "nearest_neighbours_A": "2 Ta at 2.46, 1 Ta at 2.80, 1 Ta at 2.81", "height_over_the_clean_slab's_outermost_atom_A": 1.83, "most_displaced_atom_of_the_slab": "Ta, by 0.08 Å", "adatom's_Bader_charge_e": -0.49, "adatom's_Hirshfeld_moment_muB": 1.76, "cell's_moment_muB": 1.65, "change_in_the_work_function_eV": -0.27, "atoms_around_the_adatom_A": "Co 0.00 0.00 0.00; Ta -0.93 -1.32 -1.85; Ta 0.93 1.32 -1.85; Ta -1.78 1.26 -1.77; Ta 1.78 -1.26 -1.77; Mo 0.00 0.00 -4.09"}, "saddle of the hop": {"energy_over_the_lowest_site_eV": 0.412, "place": "a short bridge", "nearest_neighbours_A": "2 Ta at 2.45", "height_over_the_clean_slab's_outermost_atom_A": 1.97, "most_displaced_atom_of_the_slab": "Ta, by 0.08 Å", "adatom's_Bader_charge_e": -0.35, "adatom's_Hirshfeld_moment_muB": 1.95, "cell's_moment_muB": 2.0, "change_in_the_work_function_eV": -0.33, "adatom's_rough_share_of_the_motion_along_the_path": 0.97, "atoms_around_the_adatom_A": "Co 0.00 0.00 0.00; Ta -1.39 0.00 -2.02; Ta 1.39 0.00 -2.02; Ta -0.45 -2.53 -1.91; Ta 0.45 2.53 -1.91; Ta 2.28 -2.57 -1.95; Ta -2.28 2.57 -1.95"}}, "clean_surface": {"work_function_eV": {"r²SCAN+rVV10": 4.97, "PBEsol": 4.87, "RPBE": 4.64}, "top_layer's_d_band_centre_from_the_Fermi_level_eV": {"r²SCAN+rVV10": {"Ta": 1.08}}}, "free_atom": {"moment_muB": {"r²SCAN+rVV10": 3.0, "PBEsol": 3.0, "RPBE": 3.0}}, "notes_on_the_results": {"doubts": ["The methods give the adatom unlike spins at its lowest site, with 1.8 μB in r²SCAN+rVV10, 0.0 μB in PBEsol and 0.7 μB in RPBE."]}, "run_times": ["r²SCAN+rVV10 relaxation of a bulk metal in the DFT code (1 atoms): 9 s on 8 vCPUs (AMD EPYC).", "r²SCAN+rVV10 relaxation of a clean slab (64 atoms): 520 s on 16 vCPUs (AMD EPYC).", "search for sites and paths on the learned potential PET-OMat-S v1.0.0 (65 atoms): 149 s on 8 vCPUs (Intel Xeon).", "r²SCAN+rVV10 single points that steer the search in the DFT code, 3 runs (65 atoms): 315 to 838 s each on 16 vCPUs (Intel Xeon, Intel Xeon 6975P-C).", "search for sites and paths on the learned potential PET-OMat-S v1.0.0, corrected to the DFT points so far, 2 runs (65 atoms): 188 to 206 s each on 8 vCPUs (AMD EPYC).", "r²SCAN+rVV10 points that settle a minimum, and its search for lower states, in the DFT code (65 atoms): 1,172 s on 16 vCPUs (AMD EPYC).", "r²SCAN+rVV10 points that settle a saddle, and its search for lower states, in the DFT code (65 atoms): 1,169 s on 16 vCPUs (AMD EPYC).", "r²SCAN+rVV10 single point of a clean slab, with the search for lower states, in the DFT code (64 atoms): 1,130 s on 16 vCPUs (Intel Xeon 6975P-C).", "r²SCAN+rVV10 states of a free atom in the DFT code (1 atoms): 152 s on 8 vCPUs (AMD EPYC).", "r²SCAN+rVV10 single points for the adatom's vibrations in the DFT code, 2 runs (65 atoms): 780 to 1,681 s each on 16 vCPUs (AMD EPYC, Intel Xeon).", "PBEsol relaxation of a bulk metal in the DFT code (1 atoms): 7 s on 8 vCPUs (AMD EPYC).", "PBEsol relaxation of a clean slab, 2 runs (64 atoms): 19 to 266 s each on 16 vCPUs (AMD EPYC).", "PBEsol single point of a clean slab, with the search for lower states, in the DFT code (64 atoms): 254 s on 16 vCPUs (AMD EPYC).", "PBEsol states of a free atom in the DFT code (1 atoms): 26 s on 8 vCPUs (AMD EPYC).", "PBEsol points that settle a minimum, and its search for lower states, in the DFT code (65 atoms): 1,059 s on 16 vCPUs (Intel Xeon).", "PBEsol points that settle a saddle, and its search for lower states, in the DFT code (65 atoms): 1,389 s on 16 vCPUs (Intel Xeon Platinum 8375C).", "RPBE relaxation of a bulk metal in the DFT code (1 atoms): 7 s on 8 vCPUs (AMD EPYC).", "RPBE relaxation of a clean slab, 2 runs (64 atoms): 15 to 262 s each on 16 vCPUs (AMD EPYC).", "RPBE single point of a clean slab, with the search for lower states, in the DFT code (64 atoms): 332 s on 16 vCPUs (AMD EPYC).", "RPBE states of a free atom in the DFT code (1 atoms): 30 s on 8 vCPUs (AMD EPYC).", "RPBE points that settle a minimum, and its search for lower states, in the DFT code (65 atoms): 807 s on 16 vCPUs (Intel Xeon).", "RPBE points that settle a saddle, and its search for lower states, in the DFT code (65 atoms): 891 s on 16 vCPUs (Intel Xeon)."]}